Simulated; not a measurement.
{"formula": "LaVGe3", "space_group": "P6_3/mmc", "property": "Bader charges", "method": {"name": "r²SCAN, with Bader's analysis of the density", "program": "our DFT code", "known_error": "In our tests on over 100 crystals, our DFT code's and VASP's mean charges of an element differed by 0.01 e in the median, and by about 0.3 e at most, in perchlorates, where our DFT code's match a calculation with all the electrons."}, "notes": ["A Bader charge is not an oxidation state: in a salt it's usually smaller, and in an alloy it also counts how the atoms share the space.", "Our own script averages the atoms' charges, and gives any maximum of the density on a bond between two like atoms of a non-metal or metalloid to those atoms.", "Electrons between the atoms, as in an electride, count as an atom's unless the density has a maximum there.", "The remaining notes are on the crystal's structure and ground state.", "r²SCAN can give a metal moments that are too large, or that the real one lacks, and can choose the wrong order."], "values": {"mean_charges_e": {"La": 1.52, "V": 0.88, "Ge": -0.8}, "mean_basin_volumes_Å3": {"La": 21.1, "V": 12.0, "Ge": 21.9}}, "structure": {"cell": {"a": 6.26, "c": 5.815}, "sites": [["La", "2c", "1/3", "2/3", 0.25], ["V", "2a", 0, 0, 0], ["Ge", "6h", 0.803, 0.606, 0.25]], "relaxed_in": "r²SCAN", "starting_structure": "a calculated one from the Materials Project"}, "ground_state": {"method": "r²SCAN", "program": "our DFT code", "energy_above_hull_meV_per_atom": 0, "magnetic_order": "antiferromagnetic"}, "run_times": {"this_property": ["Our DFT code, r²SCAN single point with Bader charges (10 atoms, 576 k-points, spin-polarised): 15 s on 16 vCPUs (AMD EPYC)."]}}